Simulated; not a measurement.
{"title": "A matched pair for the selective deposition of Ru: RuO₄, with no inhibitor, on Si₃N₄ and on SiO₂", "precursor": "RuO₄ [ruthenium tetroxide]", "co-reactant": "H₂ [hydrogen]", "series": ["Selective deposition: RuO₄ [ruthenium tetroxide], with no inhibitor, on two surfaces. The first is each member in turn, and the second is amorphous SiO₂ with 4.1 OH per nm²", "Selective deposition: each precursor, with no inhibitor, on two surfaces. The first is amorphous Si₃N₄ with 4.3 NH₂ and 4.3 NH per nm², and the second is amorphous SiO₂ with 4.1 OH per nm²"], "method": "Plane-wave PAW DFT, on periodic slabs. Learned potentials quenched any glass and proposed the poses and paths, and r²SCAN+rVV10 refined the lowest, so it gives the structures, bond lengths and charges. The other functionals' energies are single points on those structures, with hybrids only where the slab has a gap. A lower pose or path may exist, and only a few sorts of first reaction were searched.", "known_errors": "Such calculations failed our test of whether they predict a measured selectivity. A kinetic rule, which we fixed beforehand, turned their energies into a call of growth on one surface, on the other, or with no selectivity. It was right for 22 of 50 published cases (44%), where always saying “no selectivity” is right for 25. Of the 25 selective cases it got 6 and had 3 backwards, and it called 9 of the other 25 selective. Where all the functionals agreed it was right for 19 of 38. On 24 further cases it got 11, as does that same guess. This tests the slabs, the energies and that rule together, and says nothing of any one energy's accuracy. The simpler comparisons of rates that are given here weren't tested themselves, and neither they nor the methods' agreement should be read as a forecast of whether or where a film grows. Each surface is one small, ideal patch, which is taken to stay as it is. A rate is that of the most reactive site that was found, however scarce, so a face with few such sites can seem as reactive as one with many. Steps, grain boundaries, dirt, later reactions, the precursor's decomposition in the gas and the growth of nuclei are left out, so a ratio of first steps' rates isn't a film's selectivity. This method's transition states missed our check against measurements: r²SCAN+rVV10 put 18 of 19, mostly of small molecules on silicon and metals, lower against the gas than experiments do, and was off by 0.38 eV on average (76% of their mean size, or 3.7 decades in a rate at 250 °C), and rev-vdW-DF2 by 0.30 eV (59%). A second check judged r²SCAN+rVV10's mean errors by pass marks that we fixed beforehand. Its measurements are mostly of small molecules, and its desorptions mostly of weakly bound ones, near 200 K. The 55 free-energy barriers to desorption from metals were 22% off, mostly too high, which passes, but is no better than guessing one value for all (rev-vdW-DF2 was 30% off, mostly too low, and misses). Without Au and Ag r²SCAN+rVV10's error is 32%, which would miss. The 31 on bare oxides and graphite were 18% off, which passes (rev-vdW-DF2 was 29% off, and misses). The 20 prefactors of desorption were 1.5 decades off, mostly too high, which only just passes, but is no better than guessing one value for all. The 16 free-energy barriers to a first reaction on metals were 26% off, mostly too low, which misses (rev-vdW-DF2 was 26% off, mostly too low, and misses). The 14 free-energy barriers to a layer's decomposition on metals were 51% off, mostly too high, which misses, and is no better than guessing one value for all (rev-vdW-DF2 was 50% off, and misses). The worst was four times too high, in a perfect layer that left its fragments no free site, and 3 more layers gave no value. The 10 chances that a precursor reacts at a collision were 4.2 decades off, too high in 8, which misses, and is no better than guessing one value for all (rev-vdW-DF2 was 4.0 decades off, too high in 8, and misses). About half of those references are our estimates from the dose that saturates a face, whereas the calculation is for its best site. The 12 chances that H₂ or CH₄ reacts at a collision with a metal were 1.6 decades off, too high in 12, which passes (rev-vdW-DF2 was 1.0 decades off, too high in 10, and passes). The 43 full layers' densities were 27% off, which misses. On metals the outcome was right for 42 of 43 molecules that react on heating, and 18 of 27 that leave whole, which misses. Another 5 of its slowest cases hadn't ended. No rate was checked for a precursor of Mo, Ru or Hf, on a native oxide, or for any precursor on a layer. The Si₃N₄ slab isn't in its lowest form. The values here count from the slab as it was prepared, unless they say otherwise. The SiO₂ slab isn't in its lowest form. The values here count from the slab as it was prepared, unless they say otherwise.", "definitions": "Energies are electronic ones, in eV, with no zero-point term. A binding energy, a top and a reaction energy count from the surface and the molecule apart, and are negative where they lie lower. A reaction's top is its highest saddle, or what stands in for one, and its products may lie higher still. Its barrier is that top above the whole molecule's bound state, as it's given. No barrier was searched between that state and the gas or a path's start, so the desorption barrier is taken as the binding's size. A reaction's values are those of the site where its path was followed, and its product may lie lower at another. A table of the fastest reaction's rates takes each method's own fastest at each temperature. A star marks what is bound to the surface, and ·H a molecule or ligand that has taken up a hydrogen.", "rates": {"about": "Rates are by transition-state theory, from each named method's energies on r²SCAN+rVV10's structures, with a value for each temperature. The spread is the range of the methods' logarithms. rev-vdW-DF2 and optB88-vdW are close kin, so their agreement shows little. Gases are ideal, with their translation, rigid rotation, symmetry number and spin. Calculated vibrations are r²SCAN+rVV10's harmonic ones, of the whole molecule and of the surface's light atoms that it engages. A small imaginary one counts as real, and any under 50 cm⁻¹ is raised to that. Estimated vibrations come from a rule of ours, which turns a gas's rigid motions into soft vibrations and is fitted to calculated ones, so their prefactors are only typical ones. On 919 calculated states, most of them outside that fit, it misses the free energy's thermal part by 12% on average (about 13-fold in a rate at 280 °C), and by far more with bulky ligands, so it's shifted to match a like calculated state where there is one. Where H₂ meets a precursor's fragment, the estimate for a top or an added product is instead the median of the like calculated ones, which misses those by 7% on average. Every site is taken to cover 0.2 nm², to match the calculated one, to ignore its neighbours and to trap each molecule that strikes it while it's empty. Desorption follows from that by detailed balance. “At once” marks a constant over kT/h, about 10¹³ s⁻¹, where this theory fails and no spread is given. A reaction's rate is how fast an unreacted site is converted for good, if that were its only reaction. A product can fall back until its by-product leaves, or until a further step uses it up, which is assumed to take a second. Only the time that a site spends unreacted is counted, so a rate can exceed that step's. The rate includes the wait for a molecule, so it can't exceed the collisions, and methods that all reach that limit may still differ on the barrier. Tunnelling, other conformers and a weakly bound molecule's free gliding are left out, so the spread isn't the whole error. These are single steps on an ideal face, and not rates of growth.", "celsius": [150, 250, 350], "pressures_Pa": {"precursor": 10, "co-reactant": 100}}, "surfaces": {"Si₃N₄": {"is": "amorphous Si₃N₄ with 4.3 NH₂ and 4.3 NH per nm²", "note": "This is one patch of 1.2 nm² of one glass, whose sites differ from each other and from other patches'. Its top has tetrahedra that share an edge, which may be unusually reactive.", "slab's_band_edges_from_the_vacuum_eV": {"r²SCAN+rVV10": {"highest_filled": -4.53, "lowest_empty": -0.76}, "HSE06-D3(BJ)": {"highest_filled": -5.15, "lowest_empty": -0.75}}}, "SiO₂": {"is": "amorphous SiO₂ with 4.1 OH per nm²", "note": "This is one patch of 1.5 nm² of one glass, whose sites differ from each other and from other patches'. It has strained small rings, and hollows about 5 Å deep.", "slab's_band_edges_from_the_vacuum_eV": {"r²SCAN+rVV10": {"highest_filled": -8.15, "lowest_empty": -1.93}, "HSE06-D3(BJ)": {"highest_filled": -9.09, "lowest_empty": -1.75}}}}, "precursor_on_the_clean_surfaces": {"Si₃N₄": {"cell": "1.16 nm², 105 atoms before the gas, 1×1 k-points and 540 eV", "doubts": ["Some of these results are doubtful; see the notes after them."], "whole_molecule": {"held_by": "2 bonds between its O and the face's Si and 2 bonds between its Ru and the face's N", "shortest_distances_Å": {"its O to the face's Si": 1.71, "its Ru to the face's N": 2.25}, "its_most_stretched_bond": "Ru–O, by 12%", "bader_charge_of_the_bound_molecule_e": -1.37, "binding_energy_eV": {"r²SCAN+rVV10": -1.02, "rev-vdW-DF2": -0.7, "optB88-vdW": -0.89, "HSE06-D3(BJ)": -0.78, "spread": "0.32 eV (31%)"}, "vibrations": "calculated", "desorption": {"log10_rate_constant_per_second": {"r²SCAN+rVV10": [6.9, 9.0, 10.4], "rev-vdW-DF2": [10.8, 12.2, 13.1], "optB88-vdW": [8.5, 10.3, 11.5], "HSE06-D3(BJ)": [9.8, 11.4, 12.4], "spread": [3.9, 3.2, 2.7]}}}, "fastest_reaction_by_r²SCAN+rVV10_at_250_C": {"equation": "RuO₄ → RuO₄*, with new covalent bonds", "doubts": ["Some of these results are doubtful; see the notes after them."], "sort": "a reaction in which the face's Si–N bond parts", "lengths_at_its_top_Å": {"Si–N, parting": 2.58, "O–N, forming": 2.94, "O–Si, forming": 3.66}, "bader_charge_of_the_gas's_atoms_at_its_end_e": -1.26, "barrier_eV": {"r²SCAN+rVV10": 1.43, "rev-vdW-DF2": 1.03, "optB88-vdW": 1.08, "HSE06-D3(BJ)": 1.33, "spread": "0.40 eV (28%)"}, "top_eV": {"r²SCAN+rVV10": 0.4, "rev-vdW-DF2": 0.33, "optB88-vdW": 0.19, "HSE06-D3(BJ)": 0.55, "spread": "0.36 eV (90%)"}, "reaction_energy_eV": {"r²SCAN+rVV10": -1.44, "rev-vdW-DF2": -0.91, "optB88-vdW": -1.12, "HSE06-D3(BJ)": -1.99, "spread": "1.08 eV (75%)"}, "vibrations": "calculated and estimated", "notes_on_the_results": {"doubts": ["Its top has no imaginary vibration among the atoms that were moved, so it's very flat, or needs more of the face to move.", "Its reaction energy is that of a lower form of the product, to which no way was calculated."]}}, "other_reactions": [{"equation": "N–H* + RuO₄ → N–RuO₃(OH)*", "doubts": ["Some of these results are doubtful; see the notes after them."], "r²SCAN+rVV10": {"top_eV": 0.21, "reaction_energy_eV": -0.33}, "notes_on_the_results": {"doubts": ["At 250 °C its product mostly falls back.", "The total spin changes on its way, and that crossing wasn't calculated.", "A path with a saddle 0.94 eV lower was passed over, for its poorer product or its other stages."]}}], "notes_on_the_results": {"doubts": ["In r²SCAN+rVV10 both the bound molecule and the face have gained spin, so an electron has probably moved between them, and the binding includes that.", "D3's coefficients for Ru switch near these structures, by a step of about 0.11 eV for each such atom, so HSE06-D3(BJ)'s values are less sure.", "The program warned of the electronic state or energy of the bound molecule (changed order)."]}}, "SiO₂": {"cell": "1.45 nm², 101 atoms before the gas, 1×1 k-points and 540 eV", "whole_molecule": {"held_by": "no bond or hydrogen bond, going by distances", "shortest_distances_Å": {"its Ru to the face's O": 3.24}, "bader_charge_of_the_bound_molecule_e": -0.02, "binding_energy_eV": {"r²SCAN+rVV10": -0.64, "rev-vdW-DF2": -0.49, "optB88-vdW": -0.7, "HSE06-D3(BJ)": -0.7, "ωB97M-V": -0.62, "spread": "0.21 eV (33%)"}, "vibrations": "calculated", "desorption": {"log10_rate_constant_per_second": {"r²SCAN+rVV10": [8.9, 10.1, 10.9], "rev-vdW-DF2": [10.6, 11.5, 12.1], "optB88-vdW": [8.2, 9.5, 10.4], "HSE06-D3(BJ)": [8.2, 9.6, 10.5], "ωB97M-V": [9.1, 10.3, 11.1], "spread": [2.4, 2.0, 1.7]}}}, "fastest_reaction_by_r²SCAN+rVV10_at_250_C": {"equation": "O–H* + RuO₄ → O–RuO₃(OH)*", "doubts": ["Some of these results are doubtful; see the notes after them."], "sort": "addition of the face's O–H to its oxo ligand", "lengths_at_its_top_Å": {"O–H, parting": 1.39, "H–O, forming": 1.07, "Ru–O, forming": 2.22}, "bader_charge_of_the_gas's_atoms_at_its_end_e": -0.1, "barrier_eV": {"r²SCAN+rVV10": 1.28, "rev-vdW-DF2": 1.2, "optB88-vdW": 1.24, "HSE06-D3(BJ)": 1.5, "ωB97M-V": 1.59, "spread": "0.39 eV (30%)"}, "top_eV": {"r²SCAN+rVV10": 0.64, "rev-vdW-DF2": 0.71, "optB88-vdW": 0.53, "HSE06-D3(BJ)": 0.81, "ωB97M-V": 0.97, "spread": "0.44 eV (69%)"}, "reaction_energy_eV": {"r²SCAN+rVV10": 0.51, "rev-vdW-DF2": 0.62, "optB88-vdW": 0.41, "HSE06-D3(BJ)": 0.64, "ωB97M-V": 0.67, "spread": "0.26 eV (51%)"}, "vibrations": "calculated", "notes_on_the_results": {"doubts": ["By r²SCAN+rVV10 at 250 °C its product mostly falls back, so its rate rests on the assumed further step, and would be higher if that is quicker."]}}}}, "co_reactant_on_what_the_precursor_leaves_at_250_C": {"Si₃N₄": {"cell": "1.16 nm², 110 atoms before the gas, 1×1 k-points and 540 eV", "doubts": ["Some of these results are doubtful; see the notes after them."], "whole_molecule": {"held_by": "no bond or hydrogen bond, going by distances", "shortest_distances_Å": {"its H to the face's O": 2.57}, "bader_charge_of_the_bound_molecule_e": 0.0, "binding_energy_eV": {"r²SCAN+rVV10": -0.09, "rev-vdW-DF2": -0.08, "optB88-vdW": -0.11, "HSE06-D3(BJ)": -0.1, "spread": "0.03 eV"}, "vibrations": "calculated", "desorption": {"log10_prefactor_per_second_at_250_C": 12.9, "log10_rate_constant_per_second": {"r²SCAN+rVV10": [12.9, 12.9, 12.9], "rev-vdW-DF2": ["at once", 13.0, 13.0], "optB88-vdW": [12.7, 12.7, 12.7], "HSE06-D3(BJ)": [12.8, 12.8, 12.8], "spread": [null, 0.3, 0.3]}}}, "fastest_reaction_by_r²SCAN+rVV10_at_250_C": {"equation": "RuO₂(μ-O)₂* + H₂ → (RuO₂(μ-O)₂·H₂)*, with its H–H bond parted", "doubts": ["Some of these results are doubtful; see the notes after them."], "sort": "addition of its H–H to the fragment's oxygen", "lengths_at_its_top_Å": {"H–H, parting": 0.83, "H–O, forming": 1.44}, "bader_charge_of_the_gas's_atoms_at_its_end_e": 1.12, "barrier_eV": {"r²SCAN+rVV10": 0.73, "rev-vdW-DF2": 0.54, "optB88-vdW": 0.62, "HSE06-D3(BJ)": 0.82, "spread": "0.28 eV (38%)"}, "top_eV": {"r²SCAN+rVV10": 0.64, "rev-vdW-DF2": 0.45, "optB88-vdW": 0.5, "HSE06-D3(BJ)": 0.72, "spread": "0.27 eV (42%)"}, "reaction_energy_eV": {"r²SCAN+rVV10": -2.18, "rev-vdW-DF2": -2.0, "optB88-vdW": -1.95, "HSE06-D3(BJ)": -2.78, "spread": "0.83 eV (38%)"}, "vibrations": "calculated", "log10_prefactor_per_second_at_250_C": 10.3, "notes_on_the_results": {"doubts": ["The total spin changes on its way, and that crossing wasn't calculated."]}}, "log10_rate_of_the_fastest_reaction_per_site_per_second": {"r²SCAN+rVV10": [-4.6, -3.1, -2.0], "rev-vdW-DF2": [-2.4, -1.3, -0.5], "optB88-vdW": [-3.0, -1.8, -0.9], "HSE06-D3(BJ)": [-5.6, -3.9, -2.7], "spread": [3.2, 2.6, 2.2]}, "other_reactions": [{"equation": "RuO₂(μ-O)₂* + H₂ → RuHO(OH)(μ-O)₂*", "doubts": ["Some of these results are doubtful; see the notes after them."], "r²SCAN+rVV10": {"top_eV": 0.76, "reaction_energy_eV": -0.39}, "notes_on_the_results": {"doubts": ["At 250 °C its product mostly falls back.", "The total spin changes on its way, and that crossing wasn't calculated.", "Its reaction energy is that of a lower form of the product, to which no way was calculated."]}}], "notes_on_the_results": {"doubts": ["D3's coefficients for Ru switch near these structures, by a step of about 0.11 eV for each such atom, so HSE06-D3(BJ)'s values are less sure."]}}}, "comparison": {"about": "These are calculated steps on ideal slabs, and no forecast of whether or where a film grows, even where the methods agree. A rule that we built on such steps called 22 of 50 published cases of selective deposition rightly (44%), where always saying “no selectivity” gets 25. What follows comes from the same states as the rates above. The precursor's uptake is how often an empty site gains it for at least a second. Where the bound molecule stays that long, every collision is assumed to count, less any that a calculated saddle before that state turns back. Otherwise it's the collisions times the chance of its likeliest reaction that leaves its central atom there. It has a range where a product can fall back or carry that atom off, or where the whole molecule, if it ignored its neighbours, would fill most sites but leaves within a second, as the further step that uses that state up takes a second or no time. Where r²SCAN+rVV10 has a by-product leave within that second, its calculated exit is the further step, and gives no range.", "log10_of_the_precursor's_uptake_on_Si₃N₄_over_that_on_SiO₂": {"r²SCAN+rVV10": ["0.9 to 15.9", "0.8 to 15.2", "0.7 to 14.7"], "rev-vdW-DF2": ["2.7 to 15.2", "1.7 to 14.1", "-0.5 to 14.2"], "optB88-vdW": ["2.2 to 14.3", "1.7 to 13.7", "-0.2 to 13.6"], "HSE06-D3(BJ)": ["1.1 to 12.8", "0.9 to 12.6", "0.8 to 12.6"], "spread": [3.1, 2.6, 2.1]}, "at_250_C": "By r²SCAN+rVV10, on Si₃N₄ the precursor is taken up by reacting (RuO₄ → RuO₄*, with new covalent bonds), at about 10^-5 s⁻¹, or at about 10^-3 s⁻¹ if the product of another path (N–H* + RuO₄ → N–RuO₃(OH)*), which can fall back, is used up at once. On SiO₂ the precursor is taken up by reacting (O–H* + RuO₄ → O–RuO₃(OH)*), at under 10^-10 s⁻¹, or at about 10^-6 s⁻¹ if that product, which can fall back, is used up at once. Its calculated uptake is left undecided between the two by r²SCAN+rVV10 and HSE06-D3(BJ), but at least tenfold faster on Si₃N₄ by rev-vdW-DF2 and optB88-vdW. It's under 10^-4 s⁻¹ on both by rev-vdW-DF2 and HSE06-D3(BJ)."}, "run_times": {"about": "Measured hours of all the calculations that this pair draws on, most of which other records share. A card is a GPU.", "programs": ["dft", "dft", "PET-MAD-S 1.6.0", "simple-dftd3 1.7"], "r²SCAN+rVV10": {"core_hours": 429.63}, "rev-vdW-DF2": {"core_hours": 10.54}, "optB88-vdW": {"core_hours": 12.36}, "HSE06-D3(BJ)": {"core_hours": 15.49, "card_hours": 0.11}, "ωB97M-V": {"core_hours": 0.08, "card_hours": 0.07}, "searches, and other runs": {"core_hours": 107.3, "card_hours": 0.09}}}